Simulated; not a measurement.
{"material": "amorphous Ta₇₂Hf₂₂Zr₆ oxide", "family": "optical oxide films and glasses", "design": {"base": "Ta", "second": "Hf", "second_percent": 22, "third": "Zr", "third_percent": 6, "fourth": null, "fourth_percent": 0}, "nominal_atomic_percent": {"Hf": 6.55, "O": 70.24, "Ta": 21.43, "Zr": 1.79}, "method": "The learned potential PET-MAD-S 1.6 cooled 6 melts of about 102 atoms (starting temperature 3900 to 4500 K) at 86 to 99 K/ps, with its pressure corrected to DFT's, to 45% of their starting temperature, and then to 300 K in a few ps. r²SCAN+rVV10 then relaxed each glass's atoms and volume at 0 K. Springs kept the hot anions from pairing. So fast a quench leaves more disorder than a real glass has, and the composition may really crystallise or unmix. VASP then calculated the cells in r²SCAN+rVV10 at one k-point, without spin. A cell counts as relaxed if no force is over 0.15 eV/Å. A learned potential proposes how the ions follow a strain or a field, and directions in which it slides are pinned. That can leave one cell's modulus a fifth too high. The moduli are Voigt's averages, an upper bound. Neighbours are counted within 1.32 times the cation's usual distance to its three nearest anions, and their means are over the cations. The mean bond length averages each kind of bond's median. The formation energy is from the elements' crystals and molecules, whose runs had their own cutoff and k-meshes, with no correction. The electrons' responses are plain r²SCAN's. The spectrum is of independent electrons on a finer mesh, with the empty bands raised by HSE06's shift. Tauc's line is fitted where α is 30,000 to 200,000 per cm, and no gap is given where it ends well below the cells' lowest transitions. The index is at 633 nm, from ε∞ in a finite field, with that spectrum's dispersion.", "check_against_measurements": {"summary": "Against measurements on dense films and bulk glasses of oxides and oxynitrides, this method's mean error, and its root-mean-square error in a change, were: density 1% low and 5% (45 cases); Young's modulus 18% low and 21% (29 cases); index 1% high and 3% (34 cases); dielectric constant κ 3% low and 37% (76 cases); Tauc gap 13% low and 23% (31 cases, and 1 with no value). Over amorphous materials of all sorts, they were 1% high and 2% for 50 bond lengths, and 1% high and 13% for 53 coordination numbers. No formation energy or thermal conductivity was compared.", "properties": {"density": {"bar": "met", "least_change_taken_as_resolved": "12%"}, "Young's modulus": {"bar": "missed, with an error in a change of 21% (23% among films), against a bar of 11% and 64% for predicting no change", "least_change_taken_as_resolved": "26%"}, "refractive index": {"bar": "missed, with an error in a change of 4.1% among films, against a bar of 3.5% and 19% for predicting no change", "least_change_taken_as_resolved": "7%"}, "dielectric constant κ": {"bar": "missed, with an error in a change of 37% (45% among films), against a bar of 15% and 90% for predicting no change", "least_change_taken_as_resolved": "57%"}, "Tauc gap": {"bar": "missed, with an error in a change of 23%, against a bar of 9% and 39% for predicting no change", "least_change_taken_as_resolved": "26%"}, "mean bond length": {"bar": "missed, with an error in a change of 2.7% among films, against a bar of 2% and 22% for predicting no change", "least_change_taken_as_resolved": "4%"}, "mean coordination number": {"bar": "missed, with an error in a change of 13% (15% among films), against a bar of 10% and 69% for predicting no change", "least_change_taken_as_resolved": "17%"}}}, "density_g_per_cm3": {"mean": 7.668, "standard_error": 0.121, "cells": 6}, "youngs_modulus_gpa": {"mean": 99.402, "standard_error": 3.988, "cells": 6}, "refractive_index": {"mean": 2.084, "standard_error": 0.024, "cells": 4}, "static_dielectric_constant": {"mean": 17.175, "standard_error": 1.383, "cells": 4}, "tauc_gap_ev": {"mean": 4.784, "standard_error": 0.08, "cells": 4}, "mean_coordination": {"mean": 5.831, "standard_error": 0.08, "cells": 6}, "mean_bond_length_angstrom": {"mean": 2.007, "standard_error": 0.007, "cells": 6}, "formation_energy_ev_per_atom": {"mean": -3.187, "standard_error": 0.008, "cells": 6}, "reuss_lower_bound_on_youngs_modulus_gpa": 91.153, "neighbours": {"Hf": {"O": {"number": 6.125, "median_distance_angstrom": 2.094}}, "O": {"Hf": {"number": 0.567, "median_distance_angstrom": 2.094}, "Ta": {"number": 1.738, "median_distance_angstrom": 1.966}, "Zr": {"number": 0.164, "median_distance_angstrom": 2.142}}, "Ta": {"O": {"number": 5.689, "median_distance_angstrom": 1.966}}, "Zr": {"O": {"number": 6.455, "median_distance_angstrom": 2.142}}}, "spectrum": {"note": "Near and below the gap it includes the defect states that so fast a quench leaves.", "photon_energy_ev": [3.8, 4.3, 4.8, 5.3, 5.8, 6.3, 6.8, 7.3, 7.8], "epsilon_2": [0.0, 0.0, 0.051, 0.608, 2.254, 4.057, 5.129, 5.388, 5.197]}, "notes_on_the_results": {"remarks": ["HSE06's highest filled and lowest empty levels at Γ, which may be a defect's, lie 4.86, 4.55, 4.83, 4.62 eV apart in the cells. It puts the six levels on each side of the gap 1.06 eV further apart, on average, than r²SCAN does.", "Tauc's line is fitted to the cells' mean r²SCAN spectrum of independent electrons, raised by that much, where α is 30,000 to 200,000 cm⁻¹. α first reaches 10,000 cm⁻¹ at 4.90 eV and 100,000 cm⁻¹ at 5.45 eV.", "The cells' own indices are 2.027, 2.091, 2.073, 2.142, and those cells' mean density is 7.687 g/cm³."]}, "run_times": ["melt and quench on the learned potential PET-MAD-S 1.6 (with VASP's single points, to correct its pressure), 6 runs (101 to 104 atoms): 6,402 to 12,570 s each on 4 vCPUs (AMD EPYC, Intel Xeon).", "r²SCAN+rVV10 relaxation in VASP, 6 runs (101 to 104 atoms): 387 to 5,026 s each on 16 vCPUs (AMD EPYC, Intel Xeon).", "r²SCAN response to a field in VASP, 4 runs (101 to 104 atoms): 1,949 to 3,487 s each on 16 vCPUs (AMD EPYC).", "r²SCAN+rVV10 force constants in VASP, 4 runs (101 to 104 atoms): 601 to 921 s each on 16 vCPUs (AMD EPYC, Intel Xeon).", "r²SCAN+rVV10 elastic constants in VASP, 6 runs (101 to 104 atoms): 1,292 to 1,478 s each on 16 vCPUs (AMD EPYC, Intel Xeon).", "HSE06 levels in VASP, 4 runs (101 to 104 atoms): 314 to 1,275 s each on 16 vCPUs (AMD EPYC, Intel Xeon).", "r²SCAN optical spectrum in VASP, 4 runs (101 to 104 atoms): 745 to 1,023 s each on 16 vCPUs (AMD EPYC)."]}